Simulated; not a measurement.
{"formula": "K2Ti(IO3)6", "space_group": "R-3", "property": "infrared spectrum", "method": {"name": "r²SCAN, from the harmonic vibrations at Γ and the Born charges", "program": "dft", "known_error": "In our tests of r²SCAN on 200 measured infrared and Raman lines of 41 crystals, half of the frequencies were within 1.6% and nine in ten within 7%, soft ones worst, but no intensity was compared with a measurement."}, "notes": ["By symmetry, the optical modes are 13Ag + 13Eg, seen in Raman spectra alone; and 13Au + 13Eu, seen in infrared spectra alone.", "Only a few kinds of bond are examined in naming a mode's motion, so it may also stretch others.", "The lines are at their harmonic, transverse frequencies. Stability away from Γ wasn't calculated. Intensities are areas, averaged over directions and for a mole of the formula as it's written. A relative one has the largest as 100, and is null where symmetry forbids the line. Brackets give the direction of the field that is absorbed. Only the main shares of the kinetic energy are given.", "The values leave out spin–orbit coupling.", "The remaining notes are on the crystal's structure and ground state.", "In a wide-gap oxide of Ti, V, Nb, Ta, Mo or W, the gap in r²SCAN is typically 0 to 15% below the measured edge of absorption, by our tests."], "values": {"infrared_active_lines": 26, "strongest_line_cm-1": 620, "its_intensity_km_per_mol": 8790, "total_intensity_km_per_mol": 25809, "highest_polar_longitudinal_frequency_cm-1": 830, "lines": [{"frequency_cm-1": 54, "symmetry": "Ag", "relative_intensity": null, "raman_active": true, "kinetic_energy": "I 69%, O 31%"}, {"frequency_cm-1": 70, "symmetry": "Eg", "relative_intensity": null, "raman_active": true, "kinetic_energy": "I 54%, O 28%, K 17%"}, {"frequency_cm-1": 71, "symmetry": "Au (∥ c)", "relative_intensity": 4, "raman_active": false, "kinetic_energy": "O 44%, K 30%, I 16%"}, {"frequency_cm-1": 81, "symmetry": "Eu (⊥ c)", "relative_intensity": 6, "raman_active": false, "kinetic_energy": "I 58%, O 23%, K 18%"}, {"frequency_cm-1": 89, "symmetry": "Eg", "relative_intensity": null, "raman_active": true, "kinetic_energy": "I 50%, O 30%, K 20%"}, {"frequency_cm-1": 91, "symmetry": "Au (∥ c)", "relative_intensity": 0, "raman_active": false, "kinetic_energy": "I 58%, K 27%"}, {"frequency_cm-1": 97, "symmetry": "Ag", "relative_intensity": null, "raman_active": true, "kinetic_energy": "I 71%, K 17%"}, {"frequency_cm-1": 109, "symmetry": "Ag", "relative_intensity": null, "raman_active": true, "kinetic_energy": "K 67%, I 27%"}, {"frequency_cm-1": 110, "symmetry": "Au (∥ c)", "relative_intensity": 0, "raman_active": false, "kinetic_energy": "O 45%, I 29%, K 26%"}, {"frequency_cm-1": 113, "symmetry": "Eu (⊥ c)", "relative_intensity": 4, "raman_active": false, "kinetic_energy": "I 62%, O 31%"}, {"frequency_cm-1": 122, "symmetry": "Au (∥ c)", "relative_intensity": 0, "raman_active": false, "kinetic_energy": "I 58%, O 38%"}, {"frequency_cm-1": 123, "symmetry": "Eg", "relative_intensity": null, "raman_active": true, "kinetic_energy": "K 48%, I 35%, O 18%"}, {"frequency_cm-1": 127, "symmetry": "Eu (⊥ c)", "relative_intensity": 2, "raman_active": false, "kinetic_energy": "K 67%, I 18%"}, {"frequency_cm-1": 127, "symmetry": "Eg", "relative_intensity": null, "raman_active": true, "kinetic_energy": "I 66%, O 28%"}, {"frequency_cm-1": 140, "symmetry": "Ag", "relative_intensity": null, "raman_active": true, "kinetic_energy": "I 56%, O 29%, K 15%"}, {"frequency_cm-1": 143, "symmetry": "Au (∥ c)", "relative_intensity": 0, "raman_active": false, "kinetic_energy": "O 62%, Ti 21%"}, {"frequency_cm-1": 162, "symmetry": "Ag", "relative_intensity": null, "raman_active": true, "kinetic_energy": "O 90%"}, {"frequency_cm-1": 163, "symmetry": "Eu (⊥ c)", "relative_intensity": 15, "raman_active": false, "kinetic_energy": "O 74%, I 20%"}, {"frequency_cm-1": 174, "symmetry": "Eg", "relative_intensity": null, "raman_active": true, "kinetic_energy": "O 78%"}, {"frequency_cm-1": 195, "symmetry": "Ag", "relative_intensity": null, "raman_active": true, "kinetic_energy": "O 91%"}, {"frequency_cm-1": 196, "symmetry": "Eu (⊥ c)", "relative_intensity": 0, "raman_active": false, "kinetic_energy": "O 85%"}, {"frequency_cm-1": 220, "symmetry": "Au (∥ c)", "relative_intensity": 0, "raman_active": false, "kinetic_energy": "O 83%"}, {"frequency_cm-1": 225, "symmetry": "Eg", "relative_intensity": null, "raman_active": true, "kinetic_energy": "O 86%"}, {"frequency_cm-1": 239, "symmetry": "Eu (⊥ c)", "relative_intensity": 9, "raman_active": false, "kinetic_energy": "O 83%"}, {"frequency_cm-1": 258, "symmetry": "Ag", "relative_intensity": null, "raman_active": true, "kinetic_energy": "O 98%"}, {"frequency_cm-1": 265, "symmetry": "Eg", "relative_intensity": null, "raman_active": true, "kinetic_energy": "O 86%"}, {"frequency_cm-1": 284, "symmetry": "Au (∥ c)", "relative_intensity": 2, "raman_active": false, "kinetic_energy": "O 82%, Ti 16%"}, {"frequency_cm-1": 301, "symmetry": "Eu (⊥ c)", "relative_intensity": 44, "raman_active": false, "kinetic_energy": "O 71%, Ti 16%"}, {"frequency_cm-1": 316, "symmetry": "Au (∥ c)", "relative_intensity": 5, "raman_active": false, "kinetic_energy": "O 89%"}, {"frequency_cm-1": 316, "symmetry": "Eg", "relative_intensity": null, "raman_active": true, "kinetic_energy": "O 91%"}, {"frequency_cm-1": 329, "symmetry": "Eu (⊥ c)", "relative_intensity": 0, "raman_active": false, "kinetic_energy": "O 88%"}, {"frequency_cm-1": 349, "symmetry": "Ag", "relative_intensity": null, "raman_active": true, "kinetic_energy": "O 93%"}, {"frequency_cm-1": 355, "symmetry": "Eg", "relative_intensity": null, "raman_active": true, "kinetic_energy": "O 93%"}, {"frequency_cm-1": 356, "symmetry": "Ag", "relative_intensity": null, "raman_active": true, "kinetic_energy": "O 82%, I 18%"}, {"frequency_cm-1": 375, "symmetry": "Eu (⊥ c)", "relative_intensity": 2, "raman_active": false, "kinetic_energy": "O 80%"}, {"frequency_cm-1": 388, "symmetry": "Au (∥ c)", "relative_intensity": 6, "raman_active": false, "kinetic_energy": "O 82%"}, {"frequency_cm-1": 421, "symmetry": "Eg", "relative_intensity": null, "raman_active": true, "kinetic_energy": "O 90%"}, {"frequency_cm-1": 429, "symmetry": "Ag", "relative_intensity": null, "raman_active": true, "kinetic_energy": "O 95%"}, {"frequency_cm-1": 436, "symmetry": "Eu (⊥ c)", "relative_intensity": 18, "raman_active": false, "kinetic_energy": "O 58%, Ti 29%"}, {"frequency_cm-1": 450, "symmetry": "Au (∥ c)", "relative_intensity": 8, "raman_active": false, "kinetic_energy": "O 64%, Ti 21%"}, {"frequency_cm-1": 620, "symmetry": "Eu (⊥ c)", "relative_intensity": 100, "raman_active": false, "kinetic_energy": "O 92%", "motion": "stretches I–O"}, {"frequency_cm-1": 637, "symmetry": "Eg", "relative_intensity": null, "raman_active": true, "kinetic_energy": "O 94%", "motion": "stretches I–O"}, {"frequency_cm-1": 646, "symmetry": "Au (∥ c)", "relative_intensity": 7, "raman_active": false, "kinetic_energy": "O 94%", "motion": "stretches I–O"}, {"frequency_cm-1": 731, "symmetry": "Au (∥ c)", "relative_intensity": 47, "raman_active": false, "kinetic_energy": "O 89%", "motion": "stretches I–O"}, {"frequency_cm-1": 733, "symmetry": "Ag", "relative_intensity": null, "raman_active": true, "kinetic_energy": "O 90%", "motion": "stretches I–O"}, {"frequency_cm-1": 745, "symmetry": "Eu (⊥ c)", "relative_intensity": 6, "raman_active": false, "kinetic_energy": "O 87%", "motion": "stretches I–O"}, {"frequency_cm-1": 750, "symmetry": "Ag", "relative_intensity": null, "raman_active": true, "kinetic_energy": "O 89%", "motion": "stretches I–O"}, {"frequency_cm-1": 754, "symmetry": "Eg", "relative_intensity": null, "raman_active": true, "kinetic_energy": "O 88%", "motion": "stretches I–O"}, {"frequency_cm-1": 789, "symmetry": "Eu (⊥ c)", "relative_intensity": 3, "raman_active": false, "kinetic_energy": "O 91%", "motion": "stretches I–O"}, {"frequency_cm-1": 798, "symmetry": "Au (∥ c)", "relative_intensity": 0, "raman_active": false, "kinetic_energy": "O 92%", "motion": "stretches I–O"}, {"frequency_cm-1": 818, "symmetry": "Eg", "relative_intensity": null, "raman_active": true, "kinetic_energy": "O 90%", "motion": "stretches I–O"}, {"frequency_cm-1": 838, "symmetry": "Ag", "relative_intensity": null, "raman_active": true, "kinetic_energy": "O 95%", "motion": "stretches I–O"}]}, "structure": {"cell": {"a": 11.293, "c": 11.373}, "sites": [["K", "6c", 0, 0, 0.3243], ["Ti", "3a", 0, 0, 0], ["I", "18f", 0.0152, 0.4014, 0.7768], ["O", "18f", 0.0513, 0.5737, 0.3601], ["O", "18f", 0.0688, 0.5448, 0.1186], ["O", "18f", 0.0637, 0.1578, 0.1044]], "relaxed_in": "r²SCAN", "starting_structure": "a measured one from the Crystallography Open Database"}, "ground_state": {"method": "r²SCAN", "program": "dft", "energy_above_hull_meV_per_atom": 0, "magnetic_order": "none"}, "notes_on_the_results": {"notes": ["The Born charges, as means over directions and each element's atoms, are 1.30 for K, 6.78 for Ti, 4.46 for I and −2.01 for O. A line's dipole needn't follow from the mean Born charges, since their principal values run from 3.08 to 5.92 for I and from −4.97 to −0.91 for O."]}, "run_times": {"this_property": ["r²SCAN DFPT Γ-point phonons, permittivity and Born charges with their ground state (27 atoms, 3×3×3 k-mesh, further k-points of its own for the field's response): 60 s on 16 vCPUs (AMD EPYC)."]}}